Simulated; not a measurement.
{"formula": "YScMg3", "space_group": "P-1", "property": "Bader charges", "method": {"name": "r²SCAN, with Bader's analysis of the density", "program": "our DFT code", "known_error": "In our tests on over 100 crystals, our DFT code's and VASP's mean charges of an element differed by 0.01 e in the median, and by about 0.3 e at most, in perchlorates, where our DFT code's match a calculation with all the electrons."}, "notes": ["Sites are numbered by element in the order of the structure's list, and are given only where an element's atoms differ by 0.05 e or more.", "A Bader charge is not an oxidation state: in a salt it's usually smaller, and in an alloy it also counts how the atoms share the space.", "Our own script averages the atoms' charges, and gives any maximum of the density on a bond between two like atoms of a non-metal or metalloid to those atoms.", "Electrons between the atoms, as in an electride, count as an atom's unless the density has a maximum there."], "caution": "The crystal's structure or ground state is in some doubt; see the notes after the results.", "values": {"mean_charges_e": {"Y": 0.86, "Sc": 0.12, "Mg": -0.32}, "charges_of_unlike_sites_e": {"Mg1": -1.44, "Mg2": 0.34, "Mg3": 0.13}, "mean_basin_volumes_Å3": {"Y": 24.5, "Sc": 25.8, "Mg": 24.9}}, "structure": {"cell": {"a": 6.031, "b": 6.4, "c": 7.039, "alpha": 73.99, "beta": 73.63, "gamma": 89.64}, "sites": [["Y", "2i", 0.2221, 0.3979, 0.331], ["Sc", "2i", 0.3634, 0.8334, 0.93], ["Mg", "2i", 0.0244, 0.975, 0.255], ["Mg", "2i", 0.2215, 0.3726, 0.8539], ["Mg", "2i", 0.3662, 0.8142, 0.4719]], "relaxed_in": "r²SCAN", "starting_structure": "a calculated one from the Alexandria database"}, "ground_state": {"method": "r²SCAN", "program": "our DFT code", "energy_above_hull_meV_per_atom": 80, "magnetic_order": "ferromagnetic", "kind_of_order_is_decided_in_this_method": false}, "notes_on_the_results": {"notes": ["The remaining notes are on the crystal's structure and ground state.", "The magnetic order is undecided, since the lowest states are too close to rank with confidence. DFT often gives a metal weak moments that the real one lacks, so this one's may not be real."]}, "run_times": {"this_property": ["Our DFT code, r²SCAN single point with Bader charges (10 atoms, 384 k-points, spin-polarised): 1.9 min on 16 vCPUs (AMD EPYC)."]}}